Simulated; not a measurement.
{"formula": "HfZr2NbN4", "space_group": "P2/m", "property": "optical response and colour of a metal", "method": {"name": "r²SCAN", "program": "dft", "known_error": "In our tests on 21 metals, its reflectance near 633 nm missed the measured one by 4 percentage points in the median, but by 19 to 28 in copper, TiN and AuAl₂, and in an earlier test by 38 in VN."}, "notes": ["The spectrum is that of independent particles, without local fields or spin–orbit coupling. The free electrons' damping isn't calculated, but taken as 0.1 eV. The transitions between bands are smeared by 0.1 eV, and their lifetimes, which would smooth peaks and dips, are left out.", "A reflectance is a flat surface's at normal incidence, and the colour is that of its mirror reflection in daylight. They and ε are means over polarisations. The film is free-standing and has that mean ε, and the sunlight is AM1.5G. The sphere is far smaller than the wavelength, and a value for a range is a mean over photon energy.", "The lowest plasmon is taken as the first energy at which ε₁ rises through zero with an ε₂ under 2, or under 5 if that zero is sharp. The strongest peak of energy loss can lie far higher."], "structure": {"cell": {"a": 5.534, "b": 3.202, "c": 5.556, "beta": 109.48}, "sites": [["Hf", "1a", 0, 0, 0], ["Zr", "1e", 0.5, 0.5, 0], ["Zr", "1g", 0.5, 0, 0.5], ["Nb", "1f", 0, 0.5, 0.5], ["N", "2m", 0.2467, 0, 0.7536], ["N", "2n", 0.2441, 0.5, 0.242]], "relaxed_in": "r²SCAN", "starting_structure": "a calculated one from the Alexandria database"}, "values": {"unscreened_plasma_energy_of_free_electrons_eV": 7.23, "least_unscreened_plasma_energy_over_polarisations_eV": 6.17, "polarisation_of_plasmon_and_onset": "in the direction in which the crystal conducts best", "lowest_plasmon_eV": 3.51, "interband_onset_eV": null, "width_of_clear_window_above_plasmon_eV": 0.0, "reflectance_percent": {"450 nm": 74, "550 nm": 85, "633 nm": 87, "650 nm": 88}, "permittivity_at_633_nm": {"ε1": -18, "ε2": 5.8}, "interband_ε2": {"0.5 eV": 75, "0.75 eV": 59, "1 eV": 42, "1.25 eV": 19, "1.5 eV": 11, "2 eV": 4.8, "3 eV": 2.0, "5 eV": 3.5}, "plasmonic_quality_−ε1/ε2_at_633_nm": 3.1, "colour_CIELAB": {"L*": 94, "a*": -2, "b*": 8, "C*": 8}, "sunlight_absorbed_by_an_opaque_piece_percent": 16, "daylight_through_a_10_nm_film_percent": 47, "width_of_hyperbolic_range_eV": 0.0, "absorption_of_a_small_sphere_in_water_um2_per_um3": {"400 to 700 nm": 45, "700 to 1350 nm": 1.4}, "mean_interband_ε2_from_800_to_2500_nm": 39}, "ground_state": {"method": "r²SCAN", "program": "dft", "energy_above_hull_meV_per_atom": 79, "magnetic_order": "none"}, "notes_on_the_results": {"notes": ["The free electrons' plasma energy is 7.23 eV (8.1 along b, 7.3 at 6° from a and 6.2 nearly perpendicular to the ab plane). The plasmon is given for light polarised in the direction in which the crystal conducts best. With the transitions between bands, the lowest plasmon lies at 3.51 eV, where that polarisation's ε₁ rises through zero and ε₂, with the free electrons' part, is 1.7.", "For light polarised in the direction in which the crystal conducts best, the ε₂ of the transitions between bands is already over 1 at 0.3 eV, the lowest energy that is looked at, so no onset is given. It is over 1 at the plasmon, so no clear window, in which it would stay under 1, opens there.", "At 633 nm, depending on the polarisation, the reflectance runs from 85 to 89%, a contrast of 3 points by the unrounded values.", "Between 0.5 and 5 eV, a small sphere of it in water absorbs with its most prominent peak at 3.03 eV, where its cross-section for each volume is 145 μm² per μm³ and ε is −3.3 + 1.9i for the polarisation that absorbs most. The sphere's plasmon needs ε₁ near −3.5 and a small ε₂.", "From 3.52 eV to 3.63 eV, ε₁ is negative for one polarisation and positive for another, and that is the widest of several such stretches. But to count as hyperbolic it has to be larger in size than ε₂ in both, and no such range is 0.05 eV wide. Within that stretch it comes nearest at 3.58 eV, where ε is −0.33 + 1.9i at 9° from c and 0.36 + 1.7i along b."]}, "run_times": {"this_property": ["r²SCAN single point with independent-particle optics (8 atoms, 672 k-points, 336-point k-mesh for the optics, 94 bands, k·p interpolation between the k-points): 99 s on 4 vCPUs (AMD EPYC)."]}}